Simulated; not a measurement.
{"formula": "SrCa2Pd2", "space_group": "P4/mbm", "property": "relaxed structure and formation energy", "method": {"name": "r²SCAN", "program": "dft", "known_error": "On alloys and other crystals with few anions or none in our tests, it missed measured formation enthalpies by 0.05 eV per atom and volumes by 1.5% on average. Its competing phases and elements may have used any of our builds. Put on one zero, their energies agreed within 0.13 meV per atom in nine of ten, but about one magnetic run in fifty ended in another state."}, "notes": ["A learned potential took the relaxation's first steps, and DFT finished it. No distortion of lower symmetry was looked for, except any that an order of spins or orbitals brings, so the crystal may be unstable against one.", "The hull is built from a list of measured and predicted phases of these elements, in the same method. Most of those were relaxed by a learned potential and then loosely by DFT, which in a few left the potential's cell as it was.", "In our tests the cohesive energies of 22 transition metals missed by 0.4 eV per atom on average, and a compound carries its elements' errors in proportion.", "The states at the Fermi level are averaged over about 0.1 eV.", "The formation energy is relative to fcc Sr (ferromagnetic in r²SCAN, unlike the real metal; the moments lower that metal by about 8 meV per Sr atom), fcc Ca and fcc Pd (ferromagnetic in r²SCAN, unlike the real metal; the moments lower that metal by about 10 meV per Pd atom)."], "values": {"formation_energy_eV_per_atom": -0.53, "energy_above_hull_meV_per_atom": 63, "cohesive_energy_eV_per_atom": 3.36, "band_gap_eV": 0.0, "states_at_fermi_level_per_eV_per_atom": 0.29, "unenhanced_sommerfeld_coefficient_mJ_per_K2_per_mol_of_atoms": 0.67, "density_g_per_cm3": 4.73, "volume_Å3_per_atom": 26.75, "magnetic_order": "none", "dimensions_of_bonding": 3, "is_polar": false, "nearest_neighbours_Å": {"Pd–Pd": 2.82, "Ca–Pd": 3.08, "Sr–Pd": 3.15}, "neighbours": {"Sr": "4 Pd at 3.15 Å and 8 Ca at 3.67 Å", "Ca": "6 Pd (4 at 3.08 and 2 at 3.24 Å), 1 Ca at 3.52 Å and 4 Sr at 3.67 Å", "Pd": "1 Pd at 2.82 Å, 6 Ca (4 at 3.08 and 2 at 3.24 Å) and 2 Sr at 3.15 Å"}, "lowest_mixture_of_other_formulas": [{"formula": "Ca3Pd2", "space_group": "R-3", "share_of_atoms": 0.667, "formation_energy_eV_per_atom": -0.621, "structure_is_from": "the Materials Project"}, {"formula": "Sr3Pd2", "space_group": "R-3", "share_of_atoms": 0.333, "formation_energy_eV_per_atom": -0.538, "structure_is_by_analogy": true}], "energy_above_that_mixture_meV_per_atom": 63}, "structure": {"cell": {"a": 7.981, "c": 4.199}, "sites": [["Sr", "2a", 0, 0, 0], ["Ca", "4h", 0.1559, 0.6559, 0.5], ["Pd", "4g", 0.3749, 0.8749, 0]], "relaxed_in": "r²SCAN", "before_relaxation": {"source": "a calculated one from the Open Quantum Materials Database", "space_group": "P4/mbm", "cell": {"a": 8.044, "c": 4.148}, "sites": [["Sr", "2a", 0, 0, 0], ["Ca", "4h", 0.1556, 0.6556, 0.5], ["Pd", "4g", 0.3726, 0.8726, 0]]}}, "notes_on_the_results": {"notes": ["Another structure of this formula, one built by analogy with a form of Ca₂MgPd₂, in space group Immm, lies 32 meV per atom above the crystal.", "No lower state came from starting with parallel spins.", "It has no gap, as the valence and conduction bands overlap, by at least 0.69 eV."]}, "run_times": {"relaxation_and_ground_state": ["The learned potential PET-MAD, first guess at the structure, which DFT may not use (10 atoms): 13 s on 4 vCPUs (AMD EPYC).", "r²SCAN single point, 5 runs (10 atoms): from 12 s (160 k-points, light settings) to 21 s (160 k-points, spin-polarised, light settings) on 4 vCPUs (AMD EPYC), summing to 85 s.", "r²SCAN relaxation (10 atoms, 160 k-points, 5 steps): 11 s on 16 vCPUs (AMD EPYC).", "r²SCAN single point with band energies, 2 runs (10 atoms, 160 k-points): 12 s (bands at 108 k-points) and 15 s (bands at 290 k-points) on 16 vCPUs (AMD EPYC).", "r²SCAN single point with band energies, 2 runs (10 atoms, 160 k-points): 17 s (bands at 26 k-points) and 22 s (bands at 38 k-points) on 4 vCPUs (AMD EPYC).", "Together these used 19 vCPU-minutes."]}}